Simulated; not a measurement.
{"formula": "Ti8V2Ir", "space_group": "C2/m", "property": "relaxed structure and formation energy", "method": {"name": "r²SCAN", "program": "dft", "known_error": "On magnetic metals in our tests, it missed measured formation enthalpies by 0.08 eV per atom and volumes by 2% on average. Its competing phases and elements may have used any of our builds. Put on one zero, their energies agreed within 0.13 meV per atom in nine of ten, but about one magnetic run in fifty ended in another state."}, "notes": ["A learned potential took the relaxation's first steps, and DFT finished it. No distortion of lower symmetry was looked for, except any that an order of spins or orbitals brings, so the crystal may be unstable against one.", "The values with spin–orbit coupling rest on a further run, with no atom moved and the spins started along c. All the others leave it out.", "The hull is built from a list of measured and predicted phases of these elements, in the same method. Most of those were relaxed by a learned potential and then loosely by DFT, which in a few left the potential's cell as it was.", "In our tests the cohesive energies of 22 transition metals missed by 0.4 eV per atom on average, and a compound carries its elements' errors in proportion.", "The states at the Fermi level are averaged over about 0.1 eV.", "A label such as Ti1 counts that element's sites, in the structure's order.", "The formation energy is relative to ω-Ti (lower in r²SCAN than its usual form), bcc V and fcc Ir.", "Our list of phases has no other structure of this formula, so none was compared.", "r²SCAN can give a metal moments that are too large, or that the real one lacks, and can choose the wrong order."], "structure": {"cell": {"a": 15.012, "b": 4.458, "c": 5.336, "beta": 90.86}, "sites": [["Ti", "4i", 0.0859, 0, 0.4263], ["Ti", "4i", 0.1763, 0, 0.9067], ["Ti", "4i", 0.3548, 0, 0.7864], ["Ti", "4i", 0.4551, 0, 0.2657], ["V", "4i", 0.2695, 0, 0.3518], ["Ir", "2a", 0, 0, 0]], "relaxed_in": "r²SCAN", "before_relaxation": {"source": "a calculated one from the Alexandria database", "space_group": "C2/m", "cell": {"a": 14.949, "b": 4.431, "c": 5.302, "beta": 90.05}, "sites": [["Ti", "4i", 0.0854, 0, 0.4262], ["Ti", "4i", 0.1788, 0, 0.9078], ["Ti", "4i", 0.3533, 0, 0.7794], ["Ti", "4i", 0.4537, 0, 0.2672], ["V", "4i", 0.2641, 0, 0.3582], ["Ir", "2a", 0, 0, 0]]}}, "values": {"formation_energy_eV_per_atom": -0.231, "energy_above_hull_meV_per_atom": 13, "cohesive_energy_eV_per_atom": 5.14, "band_gap_eV": 0.0, "states_at_fermi_level_per_eV_per_atom": 0.78, "unenhanced_sommerfeld_coefficient_mJ_per_K2_per_mol_of_atoms": 1.83, "density_g_per_cm3": 6.3, "volume_Å3_per_atom": 16.23, "magnetic_order": "antiferromagnetic", "kind_of_order_is_decided_in_this_method": true, "net_moment_μB_per_formula_unit": 0.0, "formation_energy_with_spin_orbit_eV_per_atom": -0.232, "band_gap_with_spin_orbit_eV": 0.0, "states_at_fermi_level_with_spin_orbit_per_eV_per_atom": 0.78, "dimensions_of_bonding": 3, "is_polar": false, "nearest_neighbours_Å": {"Ti–Ir": 2.6, "Ti–V": 2.63}, "neighbours": {"Ti1": "1 Ir at 2.60 Å, 9 Ti at 2.66 to 3.11 Å and 3 V (1 at 2.79 and 2 at 3.32 Å)", "Ti2": "1 Ir at 2.70 Å, 4 V (1 at 2.74, 2 at 2.75 and 1 at 3.29 Å) and 9 Ti at 2.76 to 3.28 Å", "Ti3": "4 V (1 at 2.63, 2 at 2.99 and 1 at 3.30 Å), 8 Ti at 2.66 to 3.18 Å and 2 Ir at 3.31 Å", "Ti4": "2 Ir at 2.73 Å, 11 Ti at 2.82 to 3.18 Å and 1 V at 2.83 Å", "V": "12 Ti at 2.63 to 3.32 Å and 2 V at 2.80 Å", "Ir": "14 Ti (8 at 2.60 to 2.73 and 6 at 3.31 to 3.34 Å)"}, "lowest_mixture_of_other_formulas": [{"formula": "Ti", "share_of_atoms": 0.5}, {"formula": "Ti2VIr", "space_group": "Fm-3m", "share_of_atoms": 0.364, "formation_energy_eV_per_atom": -0.667, "structure_is_from": "the Materials Project"}, {"formula": "TiV2", "space_group": "I4/mmm", "share_of_atoms": 0.136, "formation_energy_eV_per_atom": -0.016, "structure_is_from": "Alexandria"}], "energy_above_that_mixture_meV_per_atom": 13}, "run_times": {"relaxation_and_ground_state": ["The learned potential PET-OMat, first guess at the structure, which DFT may not use (11 atoms): 9 s on 4 vCPUs (AMD EPYC).", "r²SCAN single point (11 atoms, 60 k-points, spin-polarised): 34 s on 4 vCPUs (AMD EPYC).", "r²SCAN relaxation, 5 runs (spin-polarised): from 35 s (22 atoms, 108 k-points, 6 steps) to 88 s (22 atoms, 120 k-points, 7 steps) on 16 vCPUs (AMD EPYC), summing to 5.0 min.", "r²SCAN single point (11 atoms, 270 k-points, light settings): 16 s on 4 vCPUs (AMD EPYC).", "r²SCAN single point, 31 runs (spin-polarised): from 8 s (11 atoms, 288 k-points, light settings) to 68 s (22 atoms, 144 k-points, light settings) on 16 vCPUs (AMD EPYC), summing to 17 min.", "r²SCAN single point with band energies (22 atoms, 288 k-points, bands at 182 k-points, spin-polarised): 2.1 min on 16 vCPUs (AMD EPYC).", "r²SCAN single point with density of states (22 atoms, 60 k-points, 480-point k-mesh for the density of states, spin-polarised): 60 s on 16 vCPUs (AMD EPYC).", "r²SCAN+SOC single point with density of states (22 atoms, 60 k-points, 480-point k-mesh for the density of states): 2.8 min on 16 vCPUs (AMD EPYC).", "Together these used 7.5 vCPU-hours."]}}